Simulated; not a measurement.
{"formula": "Sc2PtSi2", "space_group": "P4/mbm", "property": "orbital make-up of the electronic states", "method": {"name": "r²SCAN, with Löwdin's projections of the states", "program": "our DFT code", "known_error": "In our tests on 61 crystals, our DFT code and VASP agreed within 0.05 eV on a centre and 1 point on a share nine times in ten, but another choice of orbitals often changes a share by 10 to 60% of itself, and typically moves a centre by 0.1 eV, or by 0.3 for an early metal's d and 0.7 for a metal's p."}, "notes": ["Our DFT code projects the states on free atoms' orbitals, made orthogonal by Löwdin's method, and our own script averages over energy, so counts and shares are approximate.", "A shell's centre is the mean energy of the middle 80% of its filled states, over all its element's atoms, and its marks are the means around their 10% and 90% points. Its count includes its share of the bonds, so a formally empty shell has one too.", "Energies are from the Fermi level, and states are counted down to −12 eV, or −17 for Sc 3d and Si 3p. A shell may have gaps between its marks, so its centre is a mean and needn't be a level. Weight in a distant band can pull a mark far out, and the centre too.", "Densities of states are of both spins, and are converged to about 5%, except beside narrow peaks and in dips. Those at the Fermi level are averaged over about 0.1 eV, so beside a steep edge they take in its tail.", "The rest of the states lies in shells that aren't named, such as most elements' outer s, or in no orbital, as between the atoms. Most metals' empty p shells aren't projected on, so their neighbours' counts and shares take in part of that weight.", "The d shell of Sc is wide enough to take in part of the neighbours' states, so its weight in the filled states and at the Fermi level can be too high.", "These states are calculated without spin–orbit coupling, which would split Pt 5d."], "values": {"filled_shells": {"Sc 3d": {"electrons_per_atom": 2.0, "centre_eV": -2.04, "lower_mark_eV": -6.4, "upper_mark_eV": -0.3}, "Pt 5d": {"electrons_per_atom": 8.9, "centre_eV": -4.42, "lower_mark_eV": -6.4, "upper_mark_eV": -2.6}, "Si 3p": {"electrons_per_atom": 3.1, "centre_eV": -3.81, "lower_mark_eV": -7.4, "upper_mark_eV": -1.5}}, "states_at_the_fermi_level_per_eV_per_atom": 0.37, "mean_states_per_eV_per_atom_in_ranges_from_the_fermi_level": {"−1.5 to 0 eV": 0.43, "−0.3 to 0 eV": 0.44, "0 to 0.3 eV": 0.38, "0 to 1.5 eV": 0.4}, "shares_at_the_fermi_level_percent": {"Sc 3d": 65, "Si 3p": 10, "Pt 5d": 10, "the rest": 15}, "states_at_the_fermi_level_per_eV_per_atom_of_its_element": {"Sc 3d": 0.6, "Pt 5d": 0.18, "Si 3p": 0.096}}, "structure": {"cell": {"a": 6.282, "c": 4.24}, "sites": [["Sc", "4g", 0.1709, 0.6709, 0], ["Pt", "2b", 0, 0, 0.5], ["Si", "4h", 0.3652, 0.8652, 0.5]], "relaxed_in": "r²SCAN", "starting_structure": "a calculated one from the Open Quantum Materials Database"}, "ground_state": {"method": "r²SCAN", "program": "our DFT code", "energy_above_hull_meV_per_atom": 2, "magnetic_order": "none"}, "notes_on_the_results": {"notes": ["Within 1.5 eV of the Fermi level the density of states, per eV and atom and averaged over about 0.1 eV, is highest (0.62) at the upper end of that range. Within 1.5 eV of the Fermi level it is lowest (0.19) at +0.90 eV."]}, "run_times": {"this_property": ["Our DFT code, r²SCAN single point with density of states (10 atoms, 324 k-points, 1,936-point k-mesh for the density of states): 14 s on 16 vCPUs (AMD EPYC)."]}}